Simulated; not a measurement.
{"formula": "HfZr2Au", "space_group": "P4/mmm", "property": "Mössbauer parameters", "of": {"nucleus": "197Au"}, "method": {"name": "r²SCAN", "program": "dft", "known_error": "Those of linear gold(I) were 11 to 38% too small, and those of square-planar gold(III) up to 1.9 mm/s off, most of all where the measured one is near zero."}, "notes": ["Spin–orbit coupling is left out, which can move the gradients at and beside Hf and Au. In our tests it moved some heavy elements' by next to nothing, and Bi's in Bi₂Se₃ by over half.", "The line was fitted to shifts from −1.47 to +2.45 mm/s, so one outside that range may be further off."], "values": {"sites": {"Au": {"isomer_shift_mm_per_s": null, "quadrupole_splitting_mm_per_s": -1.88, "Vzz_1e21_V_per_m2": -17.8, "asymmetry": 0, "Vzz_axis": "along c"}}}, "structure": {"cell": {"a": 3.213, "c": 8.246}, "sites": [["Hf", "1a", 0, 0, 0], ["Zr", "2h", 0.5, 0.5, 0.2644], ["Au", "1b", 0, 0, 0.5]], "relaxed_in": "r²SCAN", "starting_structure": "a calculated one from the Alexandria database"}, "ground_state": {"method": "r²SCAN", "program": "dft", "energy_above_hull_meV_per_atom": 36, "magnetic_order": "none"}, "notes_on_the_results": {"notes": ["The parameters are for atoms at rest. Velocities are for the γ ray of 77.3 keV. The splitting has the sign of eQVzz, for the ground level's tabulated quadrupole moment Q of +547 mb (Stone, IAEA, INDC(NDS)-0833, 2021).", "At Au the isomer shift comes out as +5.46 mm/s.", "By Löwdin's projections in the DFT code, Au's d orbitals hold 9.58 electrons, and dxy + dx²−y² − (dxz + dyz)/2 − dz² is +0.02, with z along the axis of Vzz. These counts move charge from anions to cations, so they compare only between sites with like neighbours, and to about 0.03 electron. A positive imbalance makes Vzz more positive, but uneven p orbitals, which aren't counted, often outweigh it.", "The isomer shift is against a source in Pt, from the density at the nucleus by a straight line that is fitted to the measured shifts of 12 sites. It misses those by nearly a fifth of their range, so the shift isn't given as a value."]}, "run_times": {"this_property": ["r²SCAN single point with electric field gradients (4 atoms, 11,664 k-points): 2.8 min on 4 vCPUs (Intel Xeon).", "r²SCAN single point with electric field gradients on a coarser k-mesh as a check (4 atoms, 4,536 k-points): 68 s on 4 vCPUs (Intel Xeon).", "r²SCAN single point (4 atoms, 2,560 k-points): 23 s on 4 vCPUs (AMD EPYC).", "Together these used 17 vCPU-minutes."]}}